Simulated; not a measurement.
{"material": "rutile TiO₂ with 2 N for O and 1 O vacancy in 8 formula units, in the lowest arrangement found, stress-free", "wanted": "its energy against competing phases", "series": ["rutile TiO₂ with n times 2 N for O and 1 O vacancy, in the lowest arrangement found, stress-free: the share changes"], "method": "Plane-wave PAW DFT in VASP 6.6.1 (a patched build, r10), at 0 K and without spin, in a neutral periodic cell, Ti₈O₁₃N₂. It has a cutoff of 600 eV, mostly the GW potentials, a correction for Pulay stress, and 16 k-points, moved a quarter of a step off Γ. The learned potential PET-MAD relaxed all 37 distinct arrangements of the added and missing atoms. It then searched for distortions from 211 shaken starts, and PBEsol relaxed its lowest 6 minima and went on from the lowest. The arrangements had two searches, of which the second and longer favoured symmetric ones, and replaced the first only if PBEsol put it 3 meV per formula unit lower. Each functional relaxed the atoms and the lattice itself, and went on downhill wherever a vibration at Γ was unstable, alone or with a strain, whose stiffness was taken from the learned potential. So only distortions with this cell's period were tried. Each other phase has its own search and relaxations, in a cell and on a k-mesh of its own. The α-PbO₂-type cell had no test of its vibrations in DFT. HSE06's energies are for the r²SCAN+rVV10 structures, as PBEsol's on a fine k-mesh plus the hybrid's change from it on a coarse one.", "definitions": "A formula unit is that of the undoped host, TiO₂, with its share of any added or missing atoms. Energies have no zero-point or thermal part, and no surfaces. A cell's framework is the bonds of the cations on Ti's sites, up to 1.3 times each one's mean length. The cell counts as its phase while it keeps most of the ideal framework's bonds, gains few others, and keeps roughly its shape, so it may be tilted, distorted, or rebuilt around a dopant. Coordinations are Hoppe's effective ones.", "known_errors": ["Against measurements, where the first method is judged by marks that were set beforehand.", "The enthalpy from undoped rutile to anatase, brookite and α-PbO₂-type TiO₂, in r²SCAN+rVV10, PBEsol, the LDA and HSE06: 3 changes are off by 169%, 287%, 240% and 305% of their mean size (mark 50%); the sign is right in 0, 0, 0 and 0 of 3 (mark 100%). That misses.", "Every method here puts undoped anatase, brookite and α-PbO₂-type TiO₂ below rutile, though all three are measured to lie above it.", "In four cases, finer k-meshes moved these energies by up to 1.5 meV per formula unit (6% of that difference), and HSE06's by up to 4 meV (1% of that one).", "A doped cell is one arrangement, and not an average over them. So the arrangement, and the cell's shape, can decide the sign of a change, and of a trend with the share.", "The learned potential slightly favours polar forms. Of the first 135 cells that were searched again from another seed, two ended lower, by 1 and 4 meV per formula unit. "], "doubts": ["Some of these results are doubtful; see the notes after them."], "the anatase phase's energy over the rutile one's, in meV per formula unit": {"r²SCAN+rVV10": -70.5, "PBEsol": -120.6, "LDA": -87.3, "HSE06": -168.7, "methods_agree_on_the_sign": "yes"}, "the α-PbO₂-type phase's energy over the rutile one's, in meV per formula unit": {"r²SCAN+rVV10": -22.7, "PBEsol": -43.5, "HSE06": 20.3, "methods_agree_on_the_sign": "no"}, "changes": {"from": "rutile TiO₂, stress-free", "the anatase phase's energy over the rutile one's, in meV per formula unit": {"r²SCAN+rVV10": -66.2, "PBEsol": -57.8, "LDA": -52.7, "HSE06": -77.4, "methods_agree_on_the_sign": "yes"}, "the α-PbO₂-type phase's energy over the rutile one's, in meV per formula unit": {"r²SCAN+rVV10": 3.9, "PBEsol": -21.1, "HSE06": 26.5, "methods_agree_on_the_sign": "no"}}, "each_phase_in_r²SCAN+rVV10": {"rutile": {"space_group": "Imm2", "a_b_c_A": [4.607, 4.607, 2.994], "volume_per_formula_unit_A3": 31.76, "mean_bond_A_and_coordination": {"Ti": [1.941, 5.4]}, "framework's_bonds": {"ideal": 45, "lost": 0, "new": 0}, "largest_shift_from_an_ideal_site_A": 0.41, "HSE06_gap_eV": 3.3}, "anatase": {"space_group": "C2/m", "a_b_c_A": [3.88, 3.718, 9.866], "volume_per_formula_unit_A3": 35.55, "mean_bond_A_and_coordination": {"Ti": [1.926, 5.3]}, "framework's_bonds": {"ideal": 45, "lost": 1, "new": 0}, "largest_shift_from_an_ideal_site_A": 1.21, "HSE06_gap_eV": 2.94}, "α-PbO₂-type": {"no_value": {"LDA": "In the LDA it relaxed into another structure. Its framework lost 0 of its 45 bonds and gained 8, and its cell stretched 28% more one way than another."}, "space_group": "P1", "a_b_c_A": [4.961, 5.018, 4.869], "volume_per_formula_unit_A3": 29.78, "mean_bond_A_and_coordination": {"Ti": [1.966, 5.7]}, "framework's_bonds": {"ideal": 45, "lost": 1, "new": 7}, "largest_shift_from_an_ideal_site_A": 1.3, "HSE06_gap_eV": 3.69}}, "notes_on_the_results": {"doubts": ["The α-PbO₂-type cell is partly rebuilt, since its framework has 7 bonds that the ideal phase lacks.", "The α-PbO₂-type cell is at the edge of what counts as that phase, since in r²SCAN+rVV10 and PBEsol its bonds or its shape have changed by more than the search itself allowed."]}, "run_times": ["a search with the learned potential PET-MAD, 3 runs (23 atoms): 112 to 175 s each on 16 vCPUs (AMD EPYC).", "a search with the learned potential PET-MAD, 3 runs (23 atoms): 143 to 222 s each on 32 vCPUs (AMD EPYC, Intel Xeon).", "PBEsol relaxation in VASP, 13 runs (23 atoms): 75 to 793 s each on 16 vCPUs (AMD EPYC, Intel Xeon).", "PBEsol forces on displaced atoms in VASP, 6 runs (23 atoms): 720 to 1,116 s each on 16 vCPUs (AMD EPYC, Intel Xeon).", "r²SCAN+rVV10 relaxation in VASP, 4 runs (23 atoms): 503 to 1,245 s each on 16 vCPUs (AMD EPYC).", "PBEsol permittivity and Born charges by perturbation theory in VASP, 3 runs (23 atoms): 771 to 1,010 s each on 16 vCPUs (AMD EPYC).", "r²SCAN+rVV10 forces on displaced atoms in VASP, 6 runs (23 atoms): 458 to 1,209 s each on 16 vCPUs (AMD EPYC, Intel Xeon).", "LDA relaxation in VASP, 3 runs (23 atoms): 213 to 436 s each on 16 vCPUs (AMD EPYC, Intel Xeon).", "LDA forces on displaced atoms in VASP, 3 runs (23 atoms): 88 to 1,362 s each on 16 vCPUs (AMD EPYC).", "r²SCAN+rVV10 relaxation under constant forces in VASP (23 atoms): 903 s on 16 vCPUs (AMD EPYC).", "r²SCAN+rVV10 levels on a fine mesh in VASP (23 atoms): 537 s on 16 vCPUs (AMD EPYC).", "PBEsol relaxation under constant forces in VASP (23 atoms): 163 s on 16 vCPUs (Intel Xeon).", "PBEsol levels on a fine mesh in VASP, 4 runs (23 atoms): 207 to 455 s each on 16 vCPUs (AMD EPYC, Intel Xeon).", "LDA permittivity and Born charges by perturbation theory in VASP (23 atoms): 1,158 s on 16 vCPUs (AMD EPYC).", "LDA relaxation under constant forces in VASP (23 atoms): 309 s on 16 vCPUs (AMD EPYC).", "LDA levels on a fine mesh in VASP (23 atoms): 339 s on 16 vCPUs (AMD EPYC).", "HSE06 single point in VASP, 3 runs (23 atoms): 454 to 685 s each on 32 vCPUs (AMD EPYC, Intel Xeon).", "dielectric-dependent hybrid single point in VASP (23 atoms): 536 s on 32 vCPUs (AMD EPYC)."]}